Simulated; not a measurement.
{"formula": "NpS2Cl2", "space_group": "C2/m", "property": "effective masses", "method": {"name": "r²SCAN+rVV10 without spin–orbit coupling or phonons, as the bare bands' conductivity masses, averaged over each edge's carriers at 300 K", "program": "The DFT code and BoltzTraP2 26.3.1"}, "notes": ["The layers lie in the ab plane.", "A carrier's mass is the harmonic mean over directions.", "The distance to the next band is the least at one k-point, among the states within 0.1 eV of the edge.", "The masses are averaged over magnetic domains.", "The moments are held in their order, which a real crystal may have lost at 300 K. Another order, even of nearly the same energy, can halve or double a heavy mass.", "In reality an actinide's 5f bands are much changed by spin–orbit coupling and by correlation, which are left out, so the figures for any edge that is made of them are only a rough guide.", "The remaining notes are on the crystal's structure and ground state.", "A partly filled 5f shell has several states in r²SCAN, and a calculation can end in one that is up to 0.1 eV per atom above the lowest, with another gap and another ranking of the magnetic orders.", "The ground state's moments on neptunium are the spins alone, without the orbital moments that spin–orbit coupling brings. The real moments on neptunium, and their order, may be quite different, or they may vanish.", "r²SCAN puts the filled 5f levels of neptunium too high and the empty ones too low, so the real gap may be much wider than r²SCAN's, as it was by 1.5 to 2 eV in our tests of three dioxides.", "r²SCAN+rVV10 can choose the wrong magnetic order, or give one to a crystal that really has none."], "caution": "Some of these results are doubtful; see the notes after them.", "structure": {"cell": {"a": 6.743, "b": 12.81, "c": 6.656, "beta": 113.45}, "sites": [["Np", "4g", 0, 0.1473, 0], ["S", "4i", 0.1297, 0, 0.3303], ["S", "4i", 0.3264, 0, 0.1623], ["Cl", "8j", 0.2351, 0.2002, 0.7565]], "relaxed_in": "r²SCAN+rVV10", "starting_structure": "a calculated one from the Alexandria database"}, "values": {"electron_mass_mₑ": 10, "electron_masses_by_direction_mₑ": {"at 3° from [101]": 5.6, "along b": 13, "at 2° from [10−1]": 28}, "electron_mass_within_layers_mₑ": 13, "electron_density_of_states_mass_mₑ": 7.7, "effective_density_of_conduction_states_at_300_K_per_cm3": 5.4e+20, "distance_to_the_next_conduction_band_of_its_spin_eV": 0.0, "hole_mass_mₑ": 7.8, "hole_masses_by_direction_mₑ": {"at 13° from [101]": 4.1, "along b": 14, "at 13° from [10−1]": 15}, "hole_mass_within_layers_mₑ": 12, "hole_density_of_states_mass_mₑ": 7.0, "effective_density_of_valence_states_at_300_K_per_cm3": 4.7e+20, "distance_to_the_next_valence_band_of_its_spin_eV": 0.01}, "ground_state": {"method": "r²SCAN+rVV10", "program": "dft", "energy_above_hull_meV_per_atom": 58, "magnetic_order": "antiferromagnetic"}, "notes_on_the_results": {"notes": ["The gap of these bands, 0.98 eV, is well under HSE06's, 1.94, so their edges may be other states than the real ones, or have other shapes.", "The magnetic cell is twice as large as the crystal's primitive cell. That folds the bands, so the next band can be the same one, brought from another wavevector.", "The remaining notes are on the crystal's structure and ground state.", "In its magnetic order, a distortion strains the crystal by up to 0.2% and shifts atoms by up to 0.04 Å, which is averaged out in the structure that is given."], "on_the_method": {"known_error": "We have no test on magnets or on bands as narrow as its electrons' and holes', whose masses depend strongly on the functional, and whose real carriers often hop as small polarons."}}, "run_times": {"this_property": ["r²SCAN+rVV10 single point with band energies, 5 runs (20 atoms, 96 k-points, spin-polarised): from 2.5 min (bands at 53 k-points) to 5.0 min (bands at 299 k-points) on 16 vCPUs, summing to 19 min.", "BoltzTraP2, band interpolation and Boltzmann transport (20 atoms, 22 bands, 367 irreducible k-points): 10 s on 4 vCPUs (Intel Xeon).", "Together these used 5.0 vCPU-hours."]}}